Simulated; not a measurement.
{"title": "The residual resistivity of Mo (bcc) with Zr on sites of Mo, 3.0 for each 100 of all its sites", "composition, at.%": {"Mo": 97.0, "Zr": 3.0}, "the perfect crystal": "Mo (bcc), Im-3m (229)", "series": ["The residual resistivity of Mo (bcc) with Zr on sites of Mo", "The residual resistivity of Mo (bcc) with defects, about 3 for each 100 of all the crystal's sites", "The residual resistivity of metals with Zr on sites of the host, about 3 for each 100 of all the crystal's sites"], "method": "The Kubo–Greenwood formula, summed by our own script on the levels and velocities of plane-wave PAW DFT in VASP 6.6.1, in r²SCAN, PBEsol and LDA, all on structures that PBEsol relaxed at 400 eV on 2×2×2 k-points. Each method has one self-consistent run on each cell, on 8 other inequivalent k-points, at 400 eV, with a Gaussian smearing of 0.1 eV and the PBE PAW datasets Zr_sv and Mo. The runs have no spin, and no moments were tried. A periodic cell conducts perfectly by itself, so each one's conductivity, as a mean over directions, was summed with an added scattering rate η of 0.1 to 0.5 eV (a Lorentzian's half width), and fitted to 1/(ρ + aη) + cη. The result is the cells' mean ρ, and the extrapolation is our own. The atoms are at rest, so it leaves out phonons, as well as grain boundaries, surfaces, spin–orbit coupling and localisation beyond the cell.", "structures found by": "Three supercells of different shapes each had 200 Mo sites. In each, 6 random Mo atoms were replaced by Zr. Each cell was shaken and relaxed on the learned potential PET-MAD, and PBEsol then relaxed its atoms and its cell. The disorder is frozen in, and wasn't annealed. We didn't calculate whether the crystal would hold so much, or would hold it in this form, so a real film may instead have other defects, clusters or a second phase.", "our tests": "We compared about 680 of our results with about 3 defects for each 100 sites, in PBEsol, with the dilute limit by another method and program, which they needn't match exactly. In hosts with ample carriers, about 530 defects with no spin gave a median of 0.99 times that limit, with four fifths between 0.78 and 1.22 times, and all between 0.3 and 2.5. Another 70 weak scatterers, whose limit is under 5 µΩ·cm, gave 0.8 to 2.3 times, and 34 that were run with spin 0.2 to 1.9. In semimetals and other hosts with few carriers, 46 gave 0.1 to 3.3 times. That leaves out the cases that we call unresolved and ten whose guests lay in another place, and no larger amount was compared. The functionals share these errors, so their spread is no bound on them.", "lab check": "This method narrowly passed its lab check on crystals. r²SCAN (or PBEsol, for three with moments) was off by a factor of 1.32 on average, where our limit for passing is 1.35, against the measured residual resistivities of 21 crystals with 2 to 26% of vacancies or solutes. It gave 0.6 to 1.3 times the measured value, but 3.5 times for one nitride whose perfect crystal is unstable. It put in the right order all ten pairs that differ only in amount, and whose measured values differ by over 20%. None had interstitials or exchanged atoms, and none was of NiAl, TiN, Ru, Mo, Rh or Ir.", "results": {"r²SCAN": {"the residual resistivity, in µΩ·cm": 4.1, "the same from each cell alone, µΩ·cm": [4.5, 3.8, 4.1], "the same from η of 0.2 to 0.6 eV, µΩ·cm": 4.7, "the same for the perfect crystal, which should give zero, µΩ·cm": 0.1, "states at the Fermi level, per eV and atom": 0.49, "the perfect crystal's states there": 0.52}, "PBEsol": {"the residual resistivity, in µΩ·cm": 3.8, "the same from each cell alone, µΩ·cm": [4.1, 3.5, 3.7], "the same from η of 0.2 to 0.6 eV, µΩ·cm": 4.4, "the same for the perfect crystal, which should give zero, µΩ·cm": 0.1, "states at the Fermi level, per eV and atom": 0.53, "the perfect crystal's states there": 0.57}, "LDA": {"the residual resistivity, in µΩ·cm": 3.6, "the same from each cell alone, µΩ·cm": [3.8, 3.4, 3.6], "the same from η of 0.2 to 0.6 eV, µΩ·cm": 4.2, "the same for the perfect crystal, which should give zero, µΩ·cm": 0.1, "states at the Fermi level, per eV and atom": 0.54, "the perfect crystal's states there": 0.57}}, "the methods' range, as % of their mean": 13, "the resistivity over the number of defects for each 100 of all the sites, µΩ·cm": {"r²SCAN": 1.4, "PBEsol": 1.3, "LDA": 1.2}, "each element's rough share of the states at the Fermi level within the atoms' spheres, in r²SCAN, %": {"Mo": 98, "Zr": 2}, "the relaxed cells, in PBEsol": {"density, g/cm³": 10.4, "the perfect crystal's density, g/cm³": 10.5, "swelling over the perfect crystal with as many sites, % by volume (unsure by 0.5 points or more)": 0.9, "the largest principal strain of any cell against the perfect crystal, at equal volumes, % (unsure by up to 2 points)": 0.1, "rms move of the atoms from their sites, Å": 0.03, "shortest and typical distance from an atom of the first element to the nearest of the second, Å": {"Zr–Zr": [2.8, 5.34], "Zr–Mo": [2.72, 2.75], "Mo–Mo": [2.61, 2.69]}}, "the first cell": {"vectors, Å": [[-3.124, -6.261, -12.521], [3.136, -12.515, 6.254], [-14.109, -1.556, 4.704]], "atoms, Å": [["Zr", -7.83, -10.95, -4.7], ["Zr", -9.4, -15.64, 0.0], ["Zr", -4.7, -10.95, 1.56], ["Zr", -12.55, -6.26, 3.14], ["Zr", -9.43, -3.15, 3.16], ["Zr", -7.81, -1.53, 1.55], ["Mo", -9.43, -18.73, -3.11], ["Mo", -7.82, -17.18, -4.7], ["Mo", -6.26, -15.65, -6.25], ["Mo", -6.23, -18.73, -3.1], ["Mo", -4.68, -17.2, -4.7], ["Mo", -3.13, -15.65, -6.26], ["Mo", -1.56, -14.08, -7.83], ["Mo", -1.55, -17.21, -4.7], ["Mo", -14.1, -14.08, -4.68], ["Mo", -12.54, -12.52, -6.24], ["Mo", -14.11, -17.2, -1.56], ["Mo", -12.54, -15.64, -3.14], ["Mo", -10.97, -14.08, -4.7], ["Mo", -9.43, -12.54, -6.29], ["Mo", -7.81, -10.94, -7.85], ["Mo", -6.24, -9.39, -9.4], ["Mo", -4.68, -7.83, -10.96], ["Mo", -12.54, -18.78, 0.0], ["Mo", -10.99, -17.22, -1.59], ["Mo", -9.4, -15.63, -3.15], ["Mo", -7.82, -14.09, -4.7], ["Mo", -6.23, -12.54, -6.29], ["Mo", -4.68, -10.95, -7.83], ["Mo", -3.12, -9.39, -9.38], ["Mo", -7.8, -17.22, -1.59], ["Mo", -6.25, -15.64, -3.14], ["Mo", -4.68, -14.08, -4.7], ["Mo", -3.11, -12.52, -6.26], ["Mo", -1.56, -10.95, -7.82], ["Mo", -4.68, -17.21, -1.57], ["Mo", -3.13, -15.64, -3.13], ["Mo", -1.56, -14.08, -4.7], ["Mo", 0.0, -15.64, -3.14], ["Mo", -15.68, -9.38, -6.23], ["Mo", -14.13, -7.8, -7.78], ["Mo", -14.11, -10.95, -4.66], ["Mo", -12.55, -9.39, -6.22], ["Mo", -10.93, -7.81, -7.77], ["Mo", -14.1, -14.08, -1.56], ["Mo", -12.54, -12.52, -3.12], ["Mo", -10.98, -10.95, -4.67], ["Mo", -9.42, -9.36, -6.27], ["Mo", -7.81, -7.82, -7.82], ["Mo", -6.25, -6.26, -9.39], ["Mo", -12.56, -15.64, 0.01], ["Mo", -10.99, -14.04, -1.59], ["Mo", -9.43, -12.53, -3.11], ["Mo", -6.23, -9.36, -6.29], ["Mo", -4.69, -7.83, -7.82], ["Mo", -3.12, -6.26, -9.39], ["Mo", -10.99, -17.23, 1.59], ["Mo", -7.79, -14.05, -1.58], ["Mo", -6.23, -12.54, -3.11], ["Mo", -4.67, -10.95, -4.7], ["Mo", -3.12, -9.39, -6.26], ["Mo", -1.57, -7.82, -7.82], ["Mo", -7.8, -17.23, 1.59], ["Mo", -6.24, -15.65, -0.01], ["Mo", -4.68, -14.08, -1.58], ["Mo", -3.12, -12.51, -3.14], ["Mo", -1.55, -10.95, -4.7], ["Mo", -3.11, -15.65, -0.01], ["Mo", -1.56, -14.08, -1.57], ["Mo", 0.0, -12.52, -3.13], ["Mo", 0.01, -15.65, 0.0], ["Mo", -14.1, -7.83, -4.68], ["Mo", -12.54, -6.27, -6.24], ["Mo", -14.1, -10.95, -1.55], ["Mo", -12.55, -9.39, -3.12], ["Mo", -10.97, -7.82, -4.67], ["Mo", -9.39, -6.26, -6.25], ["Mo", -12.54, -12.51, 0.01], ["Mo", -10.97, -10.94, -1.55], ["Mo", -9.43, -9.35, -3.09], ["Mo", -7.83, -7.8, -4.69], ["Mo", -6.26, -6.25, -6.26], ["Mo", -4.69, -4.7, -7.82], ["Mo", -12.55, -15.64, 3.14], ["Mo", -11.0, -14.05, 1.59], ["Mo", -9.41, -12.49, 0.01], ["Mo", -7.83, -10.94, -1.55], ["Mo", -6.23, -9.36, -3.12], ["Mo", -4.68, -7.81, -4.7], ["Mo", -3.13, -6.26, -6.26], ["Mo", -9.4, -15.64, 3.15], ["Mo", -7.81, -14.05, 1.59], ["Mo", -6.29, -12.53, -0.02], ["Mo", -4.69, -10.95, -1.58], ["Mo", -3.12, -9.39, -3.14], ["Mo", -1.56, -7.82, -4.69], ["Mo", -6.26, -15.65, 3.12], ["Mo", -4.68, -14.09, 1.55], ["Mo", -3.1, -12.54, -0.03], ["Mo", -1.55, -10.95, -1.58], ["Mo", 0.01, -9.4, -3.13], ["Mo", -1.55, -14.08, 1.56], ["Mo", 0.02, -12.52, -0.01], ["Mo", 1.57, -14.08, 1.56], ["Mo", -15.67, -6.25, -3.13], ["Mo", -14.1, -7.82, -1.57], ["Mo", -12.54, -6.26, -3.12], ["Mo", -12.54, -9.38, 0.0], ["Mo", -10.96, -7.81, -1.57], ["Mo", -9.41, -6.24, -3.14], ["Mo", -7.82, -4.69, -4.7], ["Mo", -12.54, -12.52, 3.13], ["Mo", -10.98, -10.95, 1.57], ["Mo", -9.42, -9.38, 0.01], ["Mo", -7.83, -7.82, -1.55], ["Mo", -6.27, -6.25, -3.13], ["Mo", -4.69, -4.69, -4.69], ["Mo", -10.97, -14.08, 4.71], ["Mo", -9.41, -12.51, 3.14], ["Mo", -7.85, -10.94, 1.57], ["Mo", -6.3, -9.35, -0.02], ["Mo", -4.7, -7.82, -1.58], ["Mo", -3.14, -6.26, -3.13], ["Mo", -1.57, -4.69, -4.71], ["Mo", -9.42, -15.63, 6.26], ["Mo", -7.84, -14.07, 4.69], ["Mo", -6.3, -12.54, 3.14], ["Mo", -3.1, -9.36, -0.03], ["Mo", -1.57, -7.83, -1.56], ["Mo", -4.7, -14.08, 4.66], ["Mo", -3.1, -12.54, 3.14], ["Mo", -1.54, -10.95, 1.56], ["Mo", 0.01, -9.39, 0.0], ["Mo", -1.56, -14.07, 4.68], ["Mo", 0.01, -12.52, 3.12], ["Mo", -12.53, -12.51, 6.26], ["Mo", -14.1, -4.69, -1.56], ["Mo", -14.13, -7.84, 1.54], ["Mo", -12.54, -6.24, -0.01], ["Mo", -10.97, -4.69, -1.57], ["Mo", -12.55, -9.4, 3.14], ["Mo", -10.94, -7.85, 1.54], ["Mo", -9.4, -6.27, -0.01], ["Mo", -7.84, -4.7, -1.58], ["Mo", -6.27, -3.14, -3.14], ["Mo", -10.97, -10.96, 4.7], ["Mo", -9.41, -9.39, 3.13], ["Mo", -7.83, -7.83, 1.57], ["Mo", -6.27, -6.25, 0.0], ["Mo", -4.71, -4.69, -1.56], ["Mo", -3.14, -3.13, -3.13], ["Mo", -10.99, -14.06, 7.83], ["Mo", -9.41, -12.51, 6.27], ["Mo", -7.84, -10.95, 4.7], ["Mo", -6.3, -9.36, 3.16], ["Mo", -4.69, -7.8, 1.56], ["Mo", -3.14, -6.24, 0.0], ["Mo", -1.59, -4.7, -1.57], ["Mo", -7.88, -14.04, 7.8], ["Mo", -6.3, -12.48, 6.23], ["Mo", -4.69, -10.94, 4.71], ["Mo", -3.1, -9.36, 3.16], ["Mo", -1.55, -7.81, 1.56], ["Mo", -0.02, -6.29, 0.03], ["Mo", -3.1, -12.48, 6.23], ["Mo", -1.56, -10.95, 4.7], ["Mo", 0.02, -9.39, 3.12], ["Mo", 0.01, -12.51, 6.25], ["Mo", 1.57, -10.95, 4.69], ["Mo", -14.15, -4.66, 1.55], ["Mo", -10.98, -4.7, 1.51], ["Mo", -9.44, -3.16, -0.04], ["Mo", -12.54, -9.38, 6.27], ["Mo", -10.94, -7.85, 4.73], ["Mo", -9.38, -6.28, 3.13], ["Mo", -7.8, -4.73, 1.54], ["Mo", -6.24, -3.15, -0.04], ["Mo", -10.97, -10.94, 7.83], ["Mo", -9.41, -9.38, 6.26], ["Mo", -7.82, -7.83, 4.7], ["Mo", -6.26, -6.26, 3.12], ["Mo", -4.68, -4.69, 1.56], ["Mo", -3.13, -3.13, 0.0], ["Mo", -1.58, -1.56, -1.56], ["Mo", -9.42, -12.49, 9.4], ["Mo", -7.84, -10.93, 7.82], ["Mo", -6.27, -9.38, 6.26], ["Mo", -4.7, -7.81, 4.69], ["Mo", -3.13, -6.24, 3.12], ["Mo", -1.57, -4.69, 1.57], ["Mo", -0.03, -3.1, 0.03], ["Mo", -1.57, -7.82, 4.69], ["Mo", 0.0, -6.26, 3.14], ["Mo", -12.57, -3.1, 3.14], ["Mo", -12.54, -6.25, 6.29], ["Mo", -10.98, -4.69, 4.77], ["Mo", -7.81, -4.73, 4.73], ["Mo", -6.22, -3.15, 3.15], ["Mo", -4.67, -1.56, 1.56], ["Mo", 0.0, -18.76, -6.27]]}, "run_times": ["relaxations with the learned potential PET-MAD, and not DFT, 4 runs (200 atoms): 19 to 41 s each on 4 vCPUs (AMD EPYC).", "PBEsol relaxation, in VASP, 8 runs (200 atoms): 488 to 2,008 s each on 32 vCPUs (AMD EPYC, Intel Xeon).", "r²SCAN single point with optical matrix elements, in VASP, 6 runs (200 atoms): 2,181 to 3,288 s each on 32 vCPUs (AMD EPYC, Intel Xeon).", "PBEsol single point with optical matrix elements, in VASP, 6 runs (200 atoms): 1,168 to 2,821 s each on 32 vCPUs (AMD EPYC, Intel Xeon).", "LDA single point with optical matrix elements, in VASP, 6 runs (200 atoms): 1,130 to 3,190 s each on 32 vCPUs (AMD EPYC)."]}